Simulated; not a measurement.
{"material": "amorphous P₀.₈Ti₀.₂O₂.₄ on Si", "family": "amorphous insulators on silicon, germanium and other cubic channels", "design": {"channel": "Si", "host": "P", "guest": "Ti", "share": 0.2, "nitrogen": 0}, "what": "one periodic stack of amorphous P₀.₈Ti₀.₂O₂.₄ and Si(001), with two interfaces", "formula": "Ti7O100P28Si88", "method": "A stack is periodic, with two abrupt interfaces on Si(001), and has no native oxide, interlayer, hydrogen or fixed charge. The insulator has just enough extra anions to take the electrons of the faces' cut bonds. The insulator was melted and quenched between the faces by the learned potential PET-MAD, with every mass set to 25 u, under restraints that keep the channel whole, its back bonds free of anions, the anions apart and the film unpolarised. Then r²SCAN relaxed it for up to about eight steps at one k-point, with the channel's inner planes held, and lined up the two sides by the potentials at their atoms. The insulator's edges are medians over 6 cells of the glass alone, which PET-MAD quenched and r²SCAN relaxed. They are from PBE0 with 1/ε∞ of exact exchange, in one snapshot of PET-MAD's zero-point and 300 K vibrations. The channel's edges are HSE06's at r²SCAN's lattice, with the valence edge raised as spin–orbit coupling raises r²SCAN's. The code is our DFT code, but for the channel's lattice and spin–orbit shift and the glass's ε∞, which are VASP's.", "check_against_measurements": {"summary": "This method failed its check, against internal photoemission from one group on 12 channels and photoemission from seven groups on silicon. Between channels, a change in the insulator's conduction edge over the channel's valence edge was 0.68 eV off (root mean square), where 0.5 was allowed and predicting no change gives 0.70. A change of insulator was 0.69 eV off for electrons, against 0.64, and 0.87 for holes, against 0.92. Without silica, both were about twice as far off as predicting no change. Against internal photoemission, the conduction edges of insulators other than silica lay 0.5 eV too low on silicon, on average, and 0.5 eV too high on germanium. Barriers for holes were 0.7 eV too high on average, and Al₂O₃'s and HfO₂'s on silicon 0.9 to 2.3 eV too high. Nine of the alloy channels weren't compared, SiGe among them. The channel's gap, which the barrier for electrons subtracts, is unchecked, as are the density, the permittivity and the bonds.", "properties": {}}, "caveats": ["The potential feels no long-range field, and it sets where the ions near the interface end up, and so the interface's dipole. Melting eight pairs again in r²SCAN moved their mean barriers by up to 0.7 eV, and the standard errors leave that out.", "A stack has a gap if r²SCAN gives it over 0.3 eV at its one k-point. The others are averaged in, and the mean is unsound if they are the majority.", "By our own rule, a cell is partly crystallised if its cations' strongest Bragg peak is over half a perfect crystal's. Glassy ones have 0.15 to 0.4 of it, and some lie between.", "The hybrid's gaps of these glasses can miss those of real films by about 2 eV either way. Silica's is 9.9 eV against a measured 8.9 (Afanas'ev and Stesmans, 2000)."], "this_stack": {"electron_barrier_ev": null, "hole_barrier_ev": null, "r2scan_gap_at_one_k_point_ev": 0.091}, "mean_of_all_stacks": {"electron_barrier_ev": null, "hole_barrier_ev": null, "percent_with_a_gap": 0.0}, "partly_crystallised": false, "strongest_bragg_peak_of_the_cations": 0.233, "mean_atom_of_the_channel_faces": {"bonds_to_insulator_anions": 2.312, "bonds_to_insulator_cations": 0.0, "bonds_along_the_face": 0.0, "share_with_under_four_bonds": 0.0}, "largest_force_left_ev_angstrom": 0.58, "quench_ps": 13.8, "structure_from_learned_potential": {"lattice_angstrom": [[10.88, 0.0, 0.0], [0.0, 10.88, 0.0], [0.0, 0.0, 34.168]], "sites_fractional": [["Si", 0.0483, 0.0425, 0.3979], ["Si", 0.2669, 0.2699, 0.4001], ["Si", 0.0257, 0.5702, 0.4199], ["Si", 0.234, 0.7604, 0.4046], ["Si", 0.4669, 0.9412, 0.3959], ["Si", 0.7308, 0.2525, 0.4], ["Si", 0.4783, 0.4887, 0.3873], ["Si", 0.6966, 0.6797, 0.4015], ["Si", 0.1297, 0.3753, 0.3575], ["Si", 0.3777, 0.1187, 0.3616], ["Si", 0.1229, 0.8766, 0.3582], ["Si", 0.3569, 0.6319, 0.3554], ["Si", 0.6236, 0.3711, 0.3537], ["Si", 0.8707, 0.1227, 0.3638], ["Si", 0.6242, 0.8495, 0.3599], ["Si", 0.8798, 0.6088, 0.3642], ["Si", 0.995, 0.2496, 0.3209], ["Si", 0.2507, 0.0005, 0.3189], ["Si", 0.9932, 0.747, 0.321], ["Si", 0.2455, 0.499, 0.3168], ["Si", 0.4974, 0.241, 0.3181], ["Si", 0.749, 0.9932, 0.322], ["Si", 0.4947, 0.7437, 0.3171], ["Si", 0.7557, 0.4986, 0.3186], ["Si", 0.125, 0.125, 0.2786], ["Si", 0.375, 0.375, 0.2786], ["Si", 0.125, 0.625, 0.2786], ["Si", 0.375, 0.875, 0.2786], ["Si", 0.625, 0.125, 0.2786], ["Si", 0.875, 0.375, 0.2786], ["Si", 0.625, 0.625, 0.2786], ["Si", 0.875, 0.875, 0.2786], ["Si", 0.0, 0.0, 0.2388], ["Si", 0.25, 0.25, 0.2388], ["Si", 0.0, 0.5, 0.2388], ["Si", 0.25, 0.75, 0.2388], ["Si", 0.5, 0.0, 0.2388], ["Si", 0.75, 0.25, 0.2388], ["Si", 0.5, 0.5, 0.2388], ["Si", 0.75, 0.75, 0.2388], ["Si", 0.125, 0.375, 0.199], ["Si", 0.375, 0.125, 0.199], ["Si", 0.125, 0.875, 0.199], ["Si", 0.375, 0.625, 0.199], ["Si", 0.625, 0.375, 0.199], ["Si", 0.875, 0.125, 0.199], ["Si", 0.625, 0.875, 0.199], ["Si", 0.875, 0.625, 0.199], ["Si", 0.0, 0.25, 0.1592], ["Si", 0.25, 0.0, 0.1592], ["Si", 0.0, 0.75, 0.1592], ["Si", 0.25, 0.5, 0.1592], ["Si", 0.5, 0.25, 0.1592], ["Si", 0.75, 0.0, 0.1592], ["Si", 0.5, 0.75, 0.1592], ["Si", 0.75, 0.5, 0.1592], ["Si", 0.125, 0.125, 0.1194], ["Si", 0.375, 0.375, 0.1194], ["Si", 0.125, 0.625, 0.1194], ["Si", 0.375, 0.875, 0.1194], ["Si", 0.625, 0.125, 0.1194], ["Si", 0.875, 0.375, 0.1194], ["Si", 0.625, 0.625, 0.1194], ["Si", 0.875, 0.875, 0.1194], ["Si", 0.0043, 0.9974, 0.0805], ["Si", 0.2546, 0.2464, 0.0791], ["Si", 0.0074, 0.4996, 0.0787], ["Si", 0.2497, 0.7482, 0.0785], ["Si", 0.5047, 0.9973, 0.0788], ["Si", 0.7543, 0.244, 0.0815], ["Si", 0.4983, 0.5057, 0.0802], ["Si", 0.747, 0.7479, 0.0786], ["Si", 0.1427, 0.38, 0.0389], ["Si", 0.3851, 0.1255, 0.0388], ["Si", 0.1286, 0.8798, 0.0387], ["Si", 0.376, 0.6269, 0.0389], ["Si", 0.6341, 0.3789, 0.0461], ["Si", 0.8781, 0.1185, 0.0419], ["Si", 0.6188, 0.8668, 0.0367], ["Si", 0.8784, 0.6247, 0.0401], ["Si", 0.9886, 0.265, 0.0058], ["Si", 0.2758, 0.9857, 0.9993], ["Si", 0.9789, 0.7732, 0.0016], ["Si", 0.2659, 0.4244, 0.9797], ["Si", 0.4982, 0.2801, 0.0061], ["Si", 0.7736, 0.9744, 0.0019], ["Si", 0.4692, 0.7665, 0.9931], ["Si", 0.7782, 0.4681, 0.0045], ["O", 0.7216, 0.0538, 0.9646], ["O", 0.2671, 0.0271, 0.4634], ["O", 0.0432, 0.9971, 0.4447], ["O", 0.6487, 0.8689, 0.9094], ["O", 0.6287, 0.6501, 0.5181], ["O", 0.037, 0.7069, 0.9612], ["O", 0.633, 0.1438, 0.9045], ["O", 0.8617, 0.7617, 0.5083], ["O", 0.0926, 0.9775, 0.6278], ["O", 0.8067, 0.259, 0.5132], ["O", 0.0208, 0.2822, 0.6203], ["O", 0.0086, 0.4413, 0.4423], ["Ti", 0.775, 0.4911, 0.9117], ["O", 0.5678, 0.8535, 0.5533], ["O", 0.8684, 0.9464, 0.6026], ["O", 0.8355, 0.8025, 0.8454], ["O", 0.2036, 0.4047, 0.6412], ["P", 0.4751, 0.8996, 0.643], ["O", 0.3531, 0.8625, 0.9878], ["O", 0.3852, 0.9593, 0.7565], ["P", 0.0584, 0.5881, 0.9373], ["O", 0.3157, 0.7782, 0.7128], ["O", 0.4889, 0.0324, 0.9526], ["O", 0.9147, 0.0993, 0.6531], ["O", 0.5639, 0.3285, 0.6693], ["O", 0.2964, 0.3677, 0.772], ["O", 0.6856, 0.6008, 0.8918], ["P", 0.383, 0.3268, 0.8011], ["P", 0.1236, 0.6817, 0.5723], ["P", 0.3007, 0.1598, 0.4802], ["O", 0.0619, 0.5732, 0.5489], ["Ti", 0.3181, 0.4764, 0.6782], ["Ti", 0.7014, 0.9274, 0.5819], ["O", 0.5171, 0.1682, 0.7194], ["O", 0.9834, 0.9423, 0.7359], ["P", 0.9549, 0.97, 0.6354], ["O", 0.7351, 0.7535, 0.5807], ["O", 0.6307, 0.3542, 0.745], ["O", 0.7389, 0.7448, 0.7813], ["O", 0.4714, 0.9251, 0.6879], ["O", 0.681, 0.1355, 0.7682], ["Ti", 0.238, 0.0651, 0.6456], ["O", 0.3979, 0.5464, 0.6338], ["O", 0.7038, 0.595, 0.7286], ["O", 0.7425, 0.7213, 0.4453], ["O", 0.1613, 0.6289, 0.9067], ["O", 0.8824, 0.73, 0.7238], ["O", 0.0385, 0.2018, 0.9649], ["P", 0.5852, 0.2284, 0.7546], ["O", 0.8773, 0.8745, 0.9872], ["O", 0.6661, 0.0912, 0.4855], ["O", 0.4604, 0.5244, 0.7087], ["P", 0.5654, 0.1016, 0.4556], ["O", 0.7227, 0.0743, 0.5549], ["O", 0.1625, 0.6226, 0.4113], ["Ti", 0.8869, 0.385, 0.4776], ["P", 0.1956, 0.6993, 0.7295], ["O", 0.231, 0.197, 0.6073], ["O", 0.3261, 0.5288, 0.9467], ["O", 0.5245, 0.7129, 0.9543], ["O", 0.7249, 0.5053, 0.9621], ["O", 0.6887, 0.9557, 0.8109], ["O", 0.1222, 0.1702, 0.6748], ["Ti", 0.61, 0.4817, 0.7008], ["O", 0.6212, 0.5733, 0.651], ["P", 0.1589, 0.3157, 0.6101], ["O", 0.3509, 0.3159, 0.6971], ["P", 0.9948, 0.2193, 0.6638], ["O", 0.6005, 0.765, 0.8392], ["O", 0.5946, 0.9501, 0.6264], ["O", 0.7535, 0.3341, 0.8886], ["O", 0.2139, 0.0581, 0.962], ["O", 0.1437, 0.1545, 0.3955], ["O", 0.8673, 0.1282, 0.8937], ["O", 0.8234, 0.5382, 0.4839], ["P", 0.8459, 0.6797, 0.4751], ["O", 0.5277, 0.9752, 0.4404], ["O", 0.0125, 0.3774, 0.5174], ["O", 0.4799, 0.7551, 0.6424], ["P", 0.1248, 0.4487, 0.5305], ["O", 0.5855, 0.2351, 0.9689], ["P", 0.9716, 0.8372, 0.7103], ["P", 0.3957, 0.3759, 0.8671], ["O", 0.2685, 0.182, 0.5206], ["O", 0.3849, 0.6732, 0.8902], ["O", 0.1879, 0.8189, 0.4486], ["O", 0.249, 0.2862, 0.9598], ["O", 0.8821, 0.3639, 0.9941], ["O", 0.9637, 0.6773, 0.4479], ["O", 0.6079, 0.1764, 0.4198], ["P", 0.7559, 0.1928, 0.8831], ["O", 0.6706, 0.8253, 0.7142], ["O", 0.8897, 0.0841, 0.7996], ["O", 0.0354, 0.7422, 0.5977], ["O", 0.9449, 0.5497, 0.9156], ["O", 0.371, 0.8342, 0.4075], ["O", 0.5858, 0.5795, 0.4097], ["P", 0.1645, 0.181, 0.9427], ["O", 0.4545, 0.4301, 0.827], ["O", 0.4067, 0.3946, 0.9969], ["O", 0.7064, 0.1707, 0.8389], ["O", 0.2566, 0.6915, 0.5689], ["P", 0.5992, 0.107, 0.9474], ["P", 0.722, 0.8118, 0.8231], ["P", 0.1478, 0.9357, 0.4707], ["O", 0.1606, 0.1802, 0.9004], ["O", 0.3324, 0.2685, 0.8417], ["P", 0.461, 0.2422, 0.6816], ["O", 0.2162, 0.5778, 0.7034], ["O", 0.111, 0.4862, 0.9625], ["O", 0.2559, 0.9909, 0.6944], ["P", 0.6228, 0.7196, 0.5542], ["O", 0.4871, 0.2325, 0.7889], ["O", 0.7978, 0.318, 0.4361], ["P", 0.2996, 0.5812, 0.906], ["Ti", 0.5775, 0.7438, 0.8981], ["O", 0.0904, 0.7612, 0.7001], ["O", 0.2849, 0.4661, 0.8771], ["O", 0.4508, 0.1622, 0.4744], ["P", 0.7382, 0.732, 0.7356], ["O", 0.3859, 0.3835, 0.405], ["O", 0.3562, 0.9401, 0.624], ["O", 0.5375, 0.6327, 0.5837], ["O", 0.2286, 0.4733, 0.5052], ["O", 0.1653, 0.3824, 0.5707], ["P", 0.5135, 0.6228, 0.6277], ["P", 0.3549, 0.9184, 0.7174], ["P", 0.7592, 0.0797, 0.8059], ["O", 0.4166, 0.1461, 0.654], ["O", 0.9235, 0.8697, 0.667], ["P", 0.6906, 0.1912, 0.5281], ["O", 0.9257, 0.3011, 0.689], ["O", 0.1177, 0.9211, 0.5118], ["O", 0.4756, 0.3501, 0.8999], ["O", 0.2598, 0.2534, 0.4493]]}, "structure_after_r2scan": {"lattice_angstrom": [[10.88, 0.0, 0.0], [0.0, 10.88, 0.0], [0.0, 0.0, 34.168]], "sites_fractional": [["Si", 0.0487, 0.0434, 0.3973], ["Si", 0.2667, 0.275, 0.4003], ["Si", 0.0176, 0.5871, 0.4162], ["Si", 0.2398, 0.7637, 0.4001], ["Si", 0.471, 0.9538, 0.3948], ["Si", 0.7313, 0.2605, 0.3991], ["Si", 0.4813, 0.4917, 0.3877], ["Si", 0.6934, 0.6915, 0.3984], ["Si", 0.1311, 0.377, 0.3569], ["Si", 0.3775, 0.1261, 0.3605], ["Si", 0.1223, 0.8822, 0.3569], ["Si", 0.3605, 0.6339, 0.3557], ["Si", 0.623, 0.3748, 0.3532], ["Si", 0.8705, 0.1262, 0.3647], ["Si", 0.6238, 0.8591, 0.3578], ["Si", 0.8756, 0.617, 0.3618], ["Si", 0.9955, 0.2504, 0.3211], ["Si", 0.2523, 0.0034, 0.3186], ["Si", 0.9953, 0.7505, 0.3201], ["Si", 0.2476, 0.5014, 0.3169], ["Si", 0.4985, 0.2441, 0.3175], ["Si", 0.7519, 0.9978, 0.3213], ["Si", 0.4957, 0.7459, 0.3168], ["Si", 0.7546, 0.4999, 0.3179], ["Si", 0.125, 0.125, 0.2786], ["Si", 0.375, 0.375, 0.2786], ["Si", 0.125, 0.625, 0.2786], ["Si", 0.375, 0.875, 0.2786], ["Si", 0.625, 0.125, 0.2786], ["Si", 0.875, 0.375, 0.2786], ["Si", 0.625, 0.625, 0.2786], ["Si", 0.875, 0.875, 0.2786], ["Si", 0.0, 0.0, 0.2388], ["Si", 0.25, 0.25, 0.2388], ["Si", 0.0, 0.5, 0.2388], ["Si", 0.25, 0.75, 0.2388], ["Si", 0.5, 0.0, 0.2388], ["Si", 0.75, 0.25, 0.2388], ["Si", 0.5, 0.5, 0.2388], ["Si", 0.75, 0.75, 0.2388], ["Si", 0.125, 0.375, 0.199], ["Si", 0.375, 0.125, 0.199], ["Si", 0.125, 0.875, 0.199], ["Si", 0.375, 0.625, 0.199], ["Si", 0.625, 0.375, 0.199], ["Si", 0.875, 0.125, 0.199], ["Si", 0.625, 0.875, 0.199], ["Si", 0.875, 0.625, 0.199], ["Si", 0.0, 0.25, 0.1592], ["Si", 0.25, 0.0, 0.1592], ["Si", 0.0, 0.75, 0.1592], ["Si", 0.25, 0.5, 0.1592], ["Si", 0.5, 0.25, 0.1592], ["Si", 0.75, 0.0, 0.1592], ["Si", 0.5, 0.75, 0.1592], ["Si", 0.75, 0.5, 0.1592], ["Si", 0.125, 0.125, 0.1194], ["Si", 0.375, 0.375, 0.1194], ["Si", 0.125, 0.625, 0.1194], ["Si", 0.375, 0.875, 0.1194], ["Si", 0.625, 0.125, 0.1194], ["Si", 0.875, 0.375, 0.1194], ["Si", 0.625, 0.625, 0.1194], ["Si", 0.875, 0.875, 0.1194], ["Si", 0.0007, 0.0009, 0.0806], ["Si", 0.2467, 0.2528, 0.079], ["Si", 0.0027, 0.5033, 0.0782], ["Si", 0.2466, 0.7507, 0.0784], ["Si", 0.5006, 0.0016, 0.0794], ["Si", 0.749, 0.2488, 0.0811], ["Si", 0.4997, 0.5026, 0.0794], ["Si", 0.7436, 0.7511, 0.0784], ["Si", 0.1315, 0.3824, 0.037], ["Si", 0.3742, 0.1274, 0.0408], ["Si", 0.122, 0.8803, 0.039], ["Si", 0.3901, 0.6429, 0.0409], ["Si", 0.6261, 0.3746, 0.0423], ["Si", 0.8744, 0.1249, 0.0423], ["Si", 0.6173, 0.8765, 0.0372], ["Si", 0.8706, 0.6254, 0.0393], ["Si", 0.9759, 0.2698, 0.0037], ["Si", 0.264, 0.9922, 0.0008], ["Si", 0.9699, 0.7782, 0.0027], ["Si", 0.2482, 0.4236, 0.9785], ["Si", 0.4812, 0.2739, 0.0042], ["Si", 0.7708, 0.9854, 0.002], ["Si", 0.4685, 0.7842, 0.9933], ["Si", 0.7689, 0.4722, 0.0024], ["O", 0.7254, 0.0674, 0.9636], ["O", 0.266, 0.0305, 0.4627], ["O", 0.0461, 0.9909, 0.4436], ["O", 0.7342, 0.8208, 0.9206], ["O", 0.6101, 0.7241, 0.5135], ["O", 0.0261, 0.7171, 0.9616], ["O", 0.6409, 0.1586, 0.9021], ["O", 0.8601, 0.7874, 0.5036], ["O", 0.0903, 0.0309, 0.6332], ["O", 0.798, 0.2902, 0.51], ["O", 0.0192, 0.3347, 0.6233], ["O", 0.0027, 0.4607, 0.4402], ["Ti", 0.7519, 0.5231, 0.9109], ["O", 0.5607, 0.917, 0.5563], ["O", 0.8633, 0.9994, 0.6107], ["O", 0.8479, 0.853, 0.8308], ["O", 0.2039, 0.4641, 0.6382], ["P", 0.4772, 0.956, 0.6445], ["O", 0.3516, 0.878, 0.9874], ["O", 0.392, 0.0007, 0.7587], ["P", 0.0382, 0.599, 0.9368], ["O", 0.3115, 0.8328, 0.7114], ["O", 0.5184, 0.9947, 0.9371], ["O", 0.9173, 0.1559, 0.6599], ["O", 0.5637, 0.3847, 0.6678], ["O", 0.3099, 0.4248, 0.7709], ["O", 0.6474, 0.612, 0.887], ["P", 0.3862, 0.3786, 0.8021], ["P", 0.1292, 0.7408, 0.5632], ["P", 0.2961, 0.1637, 0.4796], ["O", 0.0618, 0.6236, 0.5454], ["Ti", 0.3174, 0.5364, 0.6755], ["Ti", 0.7026, 0.9816, 0.5844], ["O", 0.5126, 0.2304, 0.7195], ["O", 0.0187, 0.0008, 0.7395], ["P", 0.9534, 0.0254, 0.6425], ["O", 0.7356, 0.8114, 0.5752], ["O", 0.6334, 0.4149, 0.7428], ["O", 0.6874, 0.798, 0.7792], ["O", 0.4738, 0.9762, 0.6896], ["O", 0.6851, 0.1959, 0.7651], ["Ti", 0.2383, 0.1203, 0.648], ["O", 0.3956, 0.6105, 0.6315], ["O", 0.7129, 0.6551, 0.7239], ["O", 0.7411, 0.7483, 0.4402], ["O", 0.1433, 0.6386, 0.9069], ["O", 0.8829, 0.8038, 0.7366], ["O", 0.0257, 0.2004, 0.9638], ["P", 0.5878, 0.2902, 0.7536], ["O", 0.8745, 0.885, 0.9888], ["O", 0.6614, 0.1094, 0.4869], ["O", 0.4652, 0.5852, 0.7049], ["P", 0.5636, 0.1134, 0.4555], ["O", 0.7272, 0.119, 0.5557], ["O", 0.1549, 0.6314, 0.4058], ["Ti", 0.8796, 0.4127, 0.4748], ["P", 0.2006, 0.7491, 0.7317], ["O", 0.2271, 0.2488, 0.6086], ["O", 0.3036, 0.5436, 0.951], ["O", 0.5235, 0.7362, 0.9537], ["O", 0.7097, 0.5238, 0.9619], ["O", 0.6886, 0.0112, 0.8062], ["O", 0.1276, 0.2281, 0.6775], ["Ti", 0.6131, 0.5401, 0.6977], ["O", 0.6222, 0.6223, 0.6465], ["P", 0.1548, 0.3682, 0.6098], ["O", 0.3498, 0.3786, 0.6948], ["P", 0.9994, 0.2773, 0.6677], ["O", 0.6136, 0.8389, 0.8475], ["O", 0.5936, 0.0134, 0.6284], ["O", 0.7432, 0.363, 0.891], ["O", 0.2091, 0.0668, 0.9629], ["O", 0.1454, 0.1545, 0.3953], ["O", 0.8719, 0.1644, 0.8889], ["O", 0.811, 0.5655, 0.479], ["P", 0.8425, 0.7056, 0.4706], ["O", 0.5329, 0.9856, 0.4396], ["O", 0.9972, 0.4266, 0.517], ["O", 0.4933, 0.8123, 0.6422], ["P", 0.1138, 0.4941, 0.5282], ["O", 0.5474, 0.2108, 0.9653], ["P", 0.98, 0.8944, 0.7175], ["P", 0.3863, 0.396, 0.8697], ["O", 0.264, 0.1864, 0.52], ["O", 0.3688, 0.6849, 0.8939], ["O", 0.1973, 0.817, 0.4458], ["O", 0.2296, 0.2956, 0.9532], ["O", 0.8678, 0.3653, 0.9898], ["O", 0.9617, 0.6982, 0.4441], ["O", 0.6079, 0.1894, 0.4201], ["P", 0.756, 0.2253, 0.8817], ["O", 0.6836, 0.8837, 0.7091], ["O", 0.8907, 0.1383, 0.7957], ["O", 0.044, 0.811, 0.5869], ["O", 0.9227, 0.5763, 0.9134], ["O", 0.3718, 0.8499, 0.4038], ["O", 0.587, 0.5887, 0.4086], ["P", 0.1502, 0.181, 0.9408], ["O", 0.4473, 0.4717, 0.8332], ["O", 0.3901, 0.3881, 0.9945], ["O", 0.7071, 0.2184, 0.8368], ["O", 0.2625, 0.7359, 0.5607], ["P", 0.6024, 0.1002, 0.9422], ["P", 0.7194, 0.8692, 0.8204], ["P", 0.153, 0.93, 0.4685], ["O", 0.1446, 0.1652, 0.8989], ["O", 0.3292, 0.3012, 0.838], ["P", 0.4596, 0.3011, 0.681], ["O", 0.2189, 0.6291, 0.705], ["O", 0.0831, 0.4902, 0.96], ["O", 0.2624, 0.0511, 0.6975], ["P", 0.6153, 0.7847, 0.5511], ["O", 0.4986, 0.2928, 0.7896], ["O", 0.7962, 0.3365, 0.4334], ["P", 0.2828, 0.5956, 0.9093], ["Ti", 0.6008, 0.7784, 0.9039], ["O", 0.0846, 0.8014, 0.7051], ["O", 0.2714, 0.4747, 0.882], ["O", 0.4452, 0.1715, 0.4723], ["P", 0.7341, 0.7914, 0.7355], ["O", 0.3854, 0.3881, 0.4054], ["O", 0.3552, 0.9923, 0.6267], ["O", 0.5371, 0.6922, 0.5811], ["O", 0.2189, 0.5051, 0.5025], ["O", 0.1497, 0.423, 0.5689], ["P", 0.5151, 0.6807, 0.6251], ["P", 0.3574, 0.9702, 0.719], ["P", 0.7605, 0.1349, 0.8025], ["O", 0.4153, 0.2026, 0.6543], ["O", 0.9257, 0.9255, 0.6747], ["P", 0.6823, 0.2251, 0.5255], ["O", 0.9333, 0.3629, 0.6925], ["O", 0.1232, 0.9078, 0.5095], ["O", 0.4667, 0.3558, 0.9007], ["O", 0.2525, 0.2586, 0.4492]]}, "definitions": "The barrier for holes is the channel's valence edge less the insulator's, and that for electrons is the insulator's conduction edge less the channel's. By our own rule, the glass's valence edge passes over one filled level for every 20 anions, which in oxides usually puts it 0.2 to 0.7 eV under the highest, and with nitrogen can put it further. Its conduction edge passes over up to as many empty levels that are spread over fewer than ten atoms.", "notes_on_the_results": {"why_null": "Most of this design's stacks have no gap, so charge can cross their interfaces and pin the line-up. The mean barriers are left null, as are those of each stack with no gap."}, "run_times": ["r²SCAN and HSE06 on the channel's crystal in our DFT code (8 atoms): 26 s on 16 vCPUs (Intel Xeon).", "melt, quench and vibrations of the glass with PET-MAD, 6 runs (102 atoms): 965 to 1,821 s each on 4 vCPUs (AMD EPYC, Intel Xeon).", "r²SCAN relaxation of the glass in our DFT code, 6 runs (102 atoms): 288 to 1,166 s each on 16 vCPUs (AMD EPYC, Intel Xeon).", "levels of the glass in our DFT code, once with HSE06 and twice with dielectric-dependent PBE0, 6 runs (102 atoms): 188 to 646 s each on 16 vCPUs (AMD EPYC, Intel Xeon).", "melt and quench of the insulator on the channel with PET-MAD, 10 runs (223 atoms): 988 to 1,651 s each on 16 vCPUs (AMD EPYC).", "r²SCAN relaxation of the stack in our DFT code, 10 runs (223 atoms): 173 to 379 s each on 16 vCPUs (AMD EPYC, Intel Xeon)."]}